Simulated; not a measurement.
{"formula": "As", "space_group": "R-3m", "property": "relaxed structure and ground state", "method": {"name": "revPBE", "program": "dft", "in_general": "The crystal is relaxed with density functional theory in a plane-wave PAW code, using revPBE, a GGA functional, with spin. DFT starts from a learned potential's guess (PET-MAD or PET-OMat) where that lies near the starting structure, and from the starting structure too where the guess goes far. A few collinear magnetic orders are tried wherever a moment survives, and the relaxation keeps the starting symmetry unless such an order lowers it. All this is at 0 K, for perfectly ordered crystals, without zero-point energy, spin–orbit coupling, a Hubbard U or long-range dispersion forces."}, "notes": ["Formation energy: 0.000 eV per atom, from grey As (space group R-3m)."], "caution": "Some of these results are doubtful; see the notes after them.", "values": {"volume_Å3_per_atom": 46.32, "density_g_per_cm3": 2.69, "formation_energy_eV_per_atom": 0.0, "band_gap_eV": 1.69, "least_direct_gap_eV": 1.89, "magnetic_order": "none"}, "structure": {"cell": {"a": 3.636, "c": 24.272}, "sites": [["As", "6c", 0, 0, 0.1953]], "relaxed_in": "revPBE", "starting_structure": "a measured one from the Crystallography Open Database", "before_relaxation": {"space_group": "R-3m", "cell": {"a": 3.76, "c": 10.547}, "sites": [["As", "6c", 0, 0, 0.2271]]}}, "measured": ["The calculation began from the structure of COD 9009652 (Schiferl and Barrett, Journal of Applied Crystallography, 1969, doi:10.1107/S0021889869006443)."], "notes_on_the_results": {"notes": ["Relaxed As: space group R-3m, 2 atoms in the primitive cell, 46.32 Å³ per atom, 2.69 g/cm³", "Neighbours: As has 3 As at 2.52 Å.", "The strongest bonds, judged by their lengths, form layers, and the shortest contact between those is As–As at 7.02 Å.", "DFT ends in this structure both from the starting structure and from a learned potential's guess.", "Magnetism: no moments survive from a start with parallel spins.", "Band gap (revPBE): 1.69 eV, indirect, from the zone-boundary point k = (0, 0, 1.5) to a point near k = (0.31, 0, 0.31). The least direct gap is 1.89 eV, at the zone-boundary point k = (0, 0, 1.5). Here k is in the reciprocal axes of the conventional cell."], "on_the_method": {"caveats": ["Its layers, chains or molecules are all but unbound in this functional, so its volume probably depends on where the relaxation stopped."]}}, "run_times": {"this_calculation": ["revPBE single point, 2 runs (2 atoms, spin-polarised): 2 s (196 k-points) and 2 s (6×6×6 k-mesh) on 4 vCPUs (AMD EPYC).", "revPBE relaxation, 7 runs (2 atoms): from 3 s (100 k-points, 3 steps) to 3.1 min (2,048 k-points, 30 steps) on 4 vCPUs, summing to 5.0 min.", "revPBE single point with band energies, 3 runs (2 atoms, 100 k-points): from 1 s (bands at 44 k-points) to 3 s (bands at 24 k-points) on 4 vCPUs, summing to 7 s.", "Together these used 21 vCPU-minutes."]}}